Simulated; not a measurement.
{"layers_of": "NH2", "formula": "H2N", "series": "Only the coverage changes.", "face": "β-Mo₂N(001)", "about": "Part of a network of reactions for the thermal atomic layer deposition of Mo2N on itself. The slab was cut from the crystal at rev-vdW-DF2's lattice (a = 4.244, c = 7.987 Å), and is 10.3 Å thick, with its lowest 67% of atoms held and Mo and N outermost. In rev-vdW-DF2 it had the lowest surface energy of 12 endings with the film's own formula, of 8 low-index faces that aren't polar, each in its smallest cell. In rev-vdW-DF2's tests of this slab with Cl, CO and an adatom, a finer k-mesh than the energies' moved an energy of adsorption by up to 0.03 eV (1.3%), a wider cell (where the site was the same) by 0.01 eV (0.4%), and more held layers by 0.01 eV (0.6%), where the percentages are of those energies' mean size. In rev-vdW-DF2 3.5% of the bulk crystal's phonon modes are imaginary, down to 125i cm⁻¹, so it may distort, though this slab didn't. By that functional's static energies this ending would take up more N wherever the film is stable, so a lone fragment here binds to a face that would probably be partly covered. Vibrations are taken on a rigid slab, so by the reduced mass the stretch of a bond to one of its N, other than H's, can be a quarter or more too low. The film is taken to be this form of the crystal, though it may grow in another, or be amorphous.", "method": "Plane-wave PAW DFT in our DFT code. rev-vdW-DF2 made the structures and vibrations, from starts that learned potentials proposed, and r²SCAN+rVV10, optB88-vdW and RPBE are single points on those structures. optB88-vdW is close kin to rev-vdW-DF2, so their agreement shows little. RPBE has no dispersion, so it binds large fragments too weakly, to the slab and to each other. A star marks what is adsorbed. Energies are electronic, with no zero-point energy unless they say so. PET-MAD ran with D3 dispersion. The slab is Mo72N36, with its lowest 72 atoms held, in a cell of 1.08 nm² by 27.5 Å, with a dipole correction. Its k-mesh is 2×2 shifted for structures and 3×3 shifted for energies, which are extrapolated from a Gaussian smearing of 0.2 eV. Each energy had a search for lower electronic states. rev-vdW-DF2's also tested for a magnet, and the other methods have spin only where it found one. Each layer is the lowest that was found with every copy whole and touching the slab, and with no atom of the slab over about 1.8 Å from its site. It has to repeat with the cell, so an order that doesn't fit is missed. Copies may not come within bonding distance, of about 1.25 single bonds, except by metal, Si or B atoms, or as bare P. Nothing here tests a layer against breaking up, or against a compound of the film.", "known_errors": ["Against 9 binding energies of H, O and small molecules on Ru, Rh and Ir, derived from measurements, the mean absolute error was 0.33 eV (29% of the mean size) in rev-vdW-DF2, 0.49 (43%) in r²SCAN+rVV10, 0.33 (29%) in optB88-vdW and 0.29 (25%) in RPBE. In rev-vdW-DF2, all of them were too strong. RPBE's error is mostly that of NH₃ and two alkanes, which it binds too weakly or not at all. In rev-vdW-DF2, 7 differences between them of over 0.2 eV (0.61 on average) were 25% off, and 100% had the right sign. So rev-vdW-DF2 missed our pass mark (0.2 eV and 25%, with differences under 50% off and 85% right in sign). Trends between faces are barely tested. No measured case had a halogen, a precursor or a large ligand, or was on Mo or a compound.", "Against the 7 densest layers seen in vacuum on Ru and Rh, the mean absolute error was 0.10 of a layer (17% of the mean size) in rev-vdW-DF2, 0.14 (23%) in r²SCAN+rVV10, 0.10 (17%) in optB88-vdW and 0.08 (14%) in RPBE. Ours end where one more molecule binds by under 30 kT, partly at assumed temperatures, and Cl's and Br's were 56% and 31% too dense in rev-vdW-DF2, though slow sticking may limit the measured ones. Against 2 measured falls of binding with coverage on Ru, the mean absolute error was 0.18 eV (41% of the mean size) in rev-vdW-DF2, 0.15 (34%) in r²SCAN+rVV10, 0.18 (40%) in optB88-vdW and 0.07 (16%) in RPBE. So rev-vdW-DF2 met our pass mark (20% in the layers, and 0.2 eV and 50% in the falls). No measured case was of a large ligand, or on Mo or a compound.", "For 42 random fragments and faces, a search twice as long from another seed differed by 0.010 eV a copy on average over 216 counts (4% of their mean change with coverage), and 0.24 at worst, where no atom of the slab had moved by over 0.8 Å. Where one had, it was 0.037 eV a copy on average over 69 counts (11% of their mean change with coverage), and 0.23 at worst.", "In 54 random cases with no spin in the narrower cells, VASP's r²SCAN+rVV10 gave the changes in a copy's mean energy with coverage within 0.011 eV of this program's on average (2.4% of their mean size), and 0.05 eV at worst."], "search": "At each count the learned potential PET-MAD began 80 to 128 relaxations, of ordered and random arrangements and of changes to the lowest. Another learned potential also ranked the lowest, with short anneals. DFT relaxed up to 4 of each count, and a lower one may exist.", "reaction": "NH3(g) → NH2* + 0.5 H2(g)", "how_to_read": "A further copy's energy is the mean for those added since the row before. Structures have z from the clean slab's highest atom. Distances between copies leave out H. Only the last listed copy vibrates, with everything else still, and it needn't be a typical one.", "clean_face_in_rev-vdW-DF2": {"sides_Å": [[12.0, 0.0], [-3.0, 9.0]], "repeats_of_its_smallest_cell": 6, "work_function_eV": 4.15, "highest_atoms_Å": "Mo 4.51 4.50 -2.17; Mo 7.51 1.50 -2.17; Mo -1.49 4.50 -2.17; Mo 1.51 1.50 -2.17; Mo 1.51 7.50 -2.16; Mo 7.51 7.50 -2.17; N 6.01 6.00 -2.27; N 9.01 3.00 -2.27; N 0.01 6.00 -2.27; N 3.01 3.00 -2.27; N 6.01 0.00 -2.26; N 0.01 0.00 -2.27; Mo 7.51 4.50 -2.06; Mo 10.51 1.50 -2.06; Mo 1.51 4.50 -2.06; Mo 4.51 1.50 -2.06; Mo 4.51 7.50 -2.06; Mo -1.49 7.50 -2.06; Mo 6.01 3.00 -0.35; Mo 9.01 0.00 -0.34; Mo 0.01 3.00 -0.35; Mo 3.01 0.00 -0.35; Mo 3.01 6.00 -0.34; Mo 9.01 6.00 -0.34; N 4.51 4.50 0.00; N 7.51 1.50 0.00; N -1.49 4.50 0.00; N 1.51 1.50 0.00; N 1.51 7.50 0.00; N 7.51 7.50 0.00; Mo 6.01 6.00 -0.27; Mo 9.01 3.00 -0.27; Mo 0.01 6.00 -0.27; Mo 3.01 3.00 -0.27; Mo 6.01 0.00 -0.27; Mo 0.01 0.00 -0.27"}, "layers": [{"copies": 1, "per_nm²": 0.9, "each_further_copy_eV": {"rev-vdW-DF2": -1.06, "r²SCAN+rVV10": -1.12, "optB88-vdW": -1.09, "RPBE": -0.49, "range": "0.63 eV, 67% of their mean size (0.06 eV without RPBE)", "signs": "agree"}, "in_rev-vdW-DF2": {"copies_by_their_bonds": {"N to 2 Mo": 1}, "bonds_to_the_slab_Å": {"N–Mo": "2.20 to 2.22"}, "mean_bader_charge_e": -0.49, "work_function_eV": 3.92, "largest_move_of_a_slab_atom_Å": 0.18, "the_last_copy's_wavenumbers_cm-1": "216 266 444 588 683 739 1480 3343 3441", "structure_Å": "N 13.54 -0.42 1.42; H 13.57 -1.30 1.94; H 13.56 0.35 2.10"}}, {"copies": 4, "per_nm²": 3.7, "each_further_copy_eV": {"rev-vdW-DF2": -1.09, "r²SCAN+rVV10": -1.15, "optB88-vdW": -1.13, "RPBE": -0.53, "range": "0.62 eV, 64% of their mean size (0.06 eV without RPBE)", "signs": "agree"}, "mean_of_all_copies_eV": {"rev-vdW-DF2": -1.08, "r²SCAN+rVV10": -1.14, "optB88-vdW": -1.12, "RPBE": -0.52}, "in_rev-vdW-DF2": {"copies_by_their_bonds": {"N to 2 Mo": 4}, "bonds_to_the_slab_Å": {"N–Mo": "2.19 to 2.23"}, "to_the_nearest_other_copy_Å": "4.17 to 4.21", "mean_bader_charge_e": -0.51, "work_function_eV": 3.27, "largest_move_of_a_slab_atom_Å": 0.21, "the_last_copy's_wavenumbers_cm-1": "202 263 443 586 674 742 1471 3324 3426", "structure_Å": "N 10.55 2.52 1.45; H 10.55 1.63 1.95; H 10.62 3.27 2.14; N 7.56 5.50 1.43; H 7.57 4.60 1.90; H 7.64 6.24 2.14; N 4.57 2.60 1.42; H 4.61 1.71 1.93; H 4.58 3.37 2.09; N 4.55 8.56 1.41; H 4.59 7.67 1.92; H 4.58 9.33 2.10"}}, {"copies": 6, "per_nm²": 5.6, "each_further_copy_eV": {"rev-vdW-DF2": -1.05, "r²SCAN+rVV10": -1.13, "optB88-vdW": -1.08, "RPBE": -0.49, "range": "0.64 eV, 68% of their mean size (0.08 eV without RPBE)", "signs": "agree"}, "mean_of_all_copies_eV": {"rev-vdW-DF2": -1.07, "r²SCAN+rVV10": -1.14, "optB88-vdW": -1.11, "RPBE": -0.51}, "in_rev-vdW-DF2": {"copies_by_their_bonds": {"N to 2 Mo": 6}, "bonds_to_the_slab_Å": {"N–Mo": "2.20 to 2.24"}, "to_the_nearest_other_copy_Å": "4.24", "mean_bader_charge_e": -0.52, "work_function_eV": 2.84, "largest_move_of_a_slab_atom_Å": 0.21, "the_last_copy's_wavenumbers_cm-1": "203 256 441 584 661 739 1469 3327 3433", "structure_Å": "N 10.44 0.46 1.43; H 10.42 1.36 1.92; H 10.40 -0.29 2.13; N 7.44 3.47 1.43; H 7.42 4.36 1.92; H 7.40 2.71 2.13; N 4.44 6.47 1.43; H 4.42 7.37 1.92; H 4.40 5.71 2.13; N 4.44 0.46 1.43; H 4.42 1.36 1.92; H 4.39 -0.29 2.13; N 1.44 3.46 1.43; H 1.42 4.36 1.92; H 1.40 2.71 2.13; N -1.56 6.47 1.43; H -1.58 7.36 1.92; H -1.61 5.71 2.13"}}, {"copies": 7, "per_nm²": 6.5, "each_further_copy_eV": {"rev-vdW-DF2": -0.78, "r²SCAN+rVV10": -0.92, "optB88-vdW": -0.86, "RPBE": -0.19, "range": "0.73 eV, 106% of their mean size (0.14 eV without RPBE)", "signs": "agree"}, "mean_of_all_copies_eV": {"rev-vdW-DF2": -1.03, "r²SCAN+rVV10": -1.11, "optB88-vdW": -1.07, "RPBE": -0.46}, "in_rev-vdW-DF2": {"copies_by_their_bonds": {"N to 2 Mo": 6, "N to 1 Mo": 1}, "bonds_to_the_slab_Å": {"N–Mo": "2.04 to 2.25"}, "to_the_nearest_other_copy_Å": "3.01 to 3.72", "mean_bader_charge_e": -0.5, "work_function_eV": 2.88, "largest_move_of_a_slab_atom_Å": 0.35, "the_last_copy_is_bonded": "N to 2 Mo", "the_last_copy's_wavenumbers_cm-1": "214 309 456 589 685 709 1480 3326 3427", "structure_Å": "N 4.51 8.50 1.39; H 4.54 9.23 2.10; H 4.55 7.59 1.86; N 7.56 5.60 1.49; H 7.65 4.67 1.92; H 7.62 6.33 2.20; N 8.95 2.90 1.83; H 9.54 3.44 2.47; H 8.27 2.34 2.36; N -0.30 1.59 1.42; H -1.21 1.68 1.89; H 0.46 1.61 2.10; N -1.43 6.54 1.44; H -1.46 7.47 1.88; H -1.45 5.84 2.18; N 4.74 2.59 1.43; H 4.72 1.66 1.86; H 4.85 3.29 2.17; N 2.54 4.65 1.41; H 1.60 4.62 1.80; H 3.20 4.76 2.19"}}, {"copies": 8, "per_nm²": 7.4, "each_further_copy_eV": {"rev-vdW-DF2": -0.87, "r²SCAN+rVV10": -0.96, "optB88-vdW": -0.9, "RPBE": -0.27, "range": "0.69 eV, 92% of their mean size (0.09 eV without RPBE)", "signs": "agree"}, "mean_of_all_copies_eV": {"rev-vdW-DF2": -1.01, "r²SCAN+rVV10": -1.09, "optB88-vdW": -1.05, "RPBE": -0.44}, "in_rev-vdW-DF2": {"copies_by_their_bonds": {"N to 2 Mo": 6, "N to 1 Mo": 2}, "bonds_to_the_slab_Å": {"N–Mo": "2.03 to 2.25"}, "to_the_nearest_other_copy_Å": "2.94 to 3.08", "mean_bader_charge_e": -0.49, "work_function_eV": 2.86, "largest_move_of_a_slab_atom_Å": 0.37, "the_last_copy_is_bonded": "N to 1 Mo", "the_last_copy's_wavenumbers_cm-1": "198 201 422 495 535 631 1475 3386 3491", "structure_Å": "N 1.47 5.53 1.43; H 1.50 6.25 2.15; H 1.53 4.61 1.88; N 10.30 0.34 1.41; H 10.25 1.28 1.83; H 10.21 -0.37 2.15; N 3.28 1.38 1.43; H 2.52 1.33 2.11; H 4.19 1.30 1.90; N -2.56 7.30 1.41; H -1.62 7.33 1.81; H -3.23 7.18 2.17; N 6.43 4.32 1.40; H 7.38 4.29 1.79; H 5.74 4.21 2.16; N 4.41 6.45 1.43; H 4.36 7.42 1.77; H 4.31 5.82 2.23; N 6.07 0.14 1.83; H 5.49 -0.42 2.45; H 6.66 0.78 2.36; N 9.17 3.11 1.83; H 8.60 2.54 2.46; H 9.76 3.75 2.36"}}, {"copies": 10, "per_nm²": 9.3, "each_further_copy_eV": {"rev-vdW-DF2": -0.42, "r²SCAN+rVV10": -0.49, "optB88-vdW": -0.46, "RPBE": 0.25, "range": "0.74 eV, 183% of their mean size (0.07 eV without RPBE)", "signs": "differ, but only by RPBE's"}, "mean_of_all_copies_eV": {"rev-vdW-DF2": -0.89, "r²SCAN+rVV10": -0.97, "optB88-vdW": -0.93, "RPBE": -0.3}, "in_rev-vdW-DF2": {"copies_by_their_bonds": {"N to 2 Mo": 6, "N to 1 Mo": 4}, "bonds_to_the_slab_Å": {"N–Mo": "2.03 to 2.25"}, "to_the_nearest_other_copy_Å": "2.79 to 3.03", "mean_bader_charge_e": -0.48, "work_function_eV": 3.02, "largest_move_of_a_slab_atom_Å": 0.34, "the_last_copy_is_bonded": "N to 2 Mo", "the_last_copy's_wavenumbers_cm-1": "254 316 485 636 702 781 1479 3266 3384", "structure_Å": "N 3.09 9.14 1.83; H 2.51 8.58 2.45; H 3.69 9.77 2.37; N 6.39 4.28 1.40; H 7.33 4.24 1.83; H 5.68 4.16 2.13; N -1.58 8.44 1.35; H -1.60 9.09 2.15; H -1.75 7.48 1.72; N 0.27 3.05 1.71; H -0.28 3.69 2.29; H 0.43 2.18 2.22; N 1.52 5.57 1.40; H 1.55 6.29 2.13; H 1.48 4.62 1.82; N 4.44 6.46 1.41; H 4.39 7.43 1.75; H 4.34 5.83 2.22; N 9.07 2.93 1.82; H 9.84 3.20 2.43; H 8.47 2.26 2.31; N 9.05 6.04 1.71; H 9.27 5.15 2.16; H 8.23 6.43 2.17; N 10.44 0.28 1.38; H 10.40 1.19 1.84; H 10.43 -0.47 2.08; N 3.42 1.52 1.43; H 2.74 1.59 2.20; H 4.36 1.39 1.81"}}, {"copies": 11, "per_nm²": 10.2, "each_further_copy_eV": {"rev-vdW-DF2": -0.13, "r²SCAN+rVV10": -0.25, "optB88-vdW": -0.17, "RPBE": 0.56, "range": "0.81 eV, 292% of their mean size (0.12 eV without RPBE)", "signs": "differ, but only by RPBE's"}, "mean_of_all_copies_eV": {"rev-vdW-DF2": -0.82, "r²SCAN+rVV10": -0.9, "optB88-vdW": -0.86, "RPBE": -0.22}, "in_rev-vdW-DF2": {"copies_by_their_bonds": {"N to 1 Mo": 6, "N to 2 Mo": 5}, "bonds_to_the_slab_Å": {"N–Mo": "1.99 to 2.23"}, "to_the_nearest_other_copy_Å": "2.78 to 3.06", "mean_bader_charge_e": -0.46, "work_function_eV": 3.23, "largest_move_of_a_slab_atom_Å": 0.32, "the_last_copy_is_bonded": "N to 2 Mo", "the_last_copy's_wavenumbers_cm-1": "254 329 481 659 715 775 1499 3284 3389", "structure_Å": "N 8.97 5.93 1.68; H 9.66 5.37 2.17; H 8.78 6.79 2.20; N 0.01 3.14 1.73; H -0.36 4.00 2.13; H 0.92 2.95 2.16; N 3.03 2.71 1.85; H 2.64 1.94 2.40; H 3.58 3.33 2.45; N 1.63 5.63 1.39; H 1.76 6.30 2.16; H 1.64 4.68 1.77; N 5.73 1.52 1.42; H 6.50 1.49 2.10; H 4.82 1.64 1.89; N 9.15 2.89 1.79; H 10.07 2.76 2.25; H 8.40 3.09 2.46; N 6.48 4.49 1.37; H 7.42 4.78 1.71; H 5.84 4.39 2.17; N 4.39 6.48 1.34; H 4.46 7.46 1.67; H 4.28 5.85 2.15; N 11.84 0.08 1.80; H 12.09 0.99 2.22; H 10.97 -0.23 2.24; N 8.72 -0.11 1.65; H 9.21 -0.79 2.23; H 8.79 0.84 2.07; N -0.40 7.73 1.38; H 0.31 7.84 2.12; H -1.34 7.79 1.80"}}, {"copies": 12, "per_nm²": 11.1, "each_further_copy_eV": {"rev-vdW-DF2": 0.15, "r²SCAN+rVV10": 0.22, "optB88-vdW": 0.09, "RPBE": 0.87, "range": "0.78 eV, 235% of their mean size (0.13 eV without RPBE)", "signs": "agree"}, "mean_of_all_copies_eV": {"rev-vdW-DF2": -0.74, "r²SCAN+rVV10": -0.81, "optB88-vdW": -0.78, "RPBE": -0.13}, "in_rev-vdW-DF2": {"copies_by_their_bonds": {"N to 1 Mo": 8, "N to 2 Mo": 4}, "bonds_to_the_slab_Å": {"N–Mo": "1.99 to 2.21"}, "to_the_nearest_other_copy_Å": "2.88 to 3.02", "mean_bader_charge_e": -0.44, "work_function_eV": 3.42, "largest_move_of_a_slab_atom_Å": 0.22, "the_last_copy_is_bonded": "N to 2 Mo", "the_last_copy's_wavenumbers_cm-1": "280 346 474 639 704 761 1483 3309 3413", "structure_Å": "N -1.50 8.63 1.34; H -1.50 7.71 1.79; H -1.47 9.36 2.07; N 3.12 3.01 1.79; H 2.48 2.53 2.43; H 4.05 3.15 2.21; N 9.12 3.01 1.79; H 10.05 3.15 2.21; H 8.48 2.53 2.43; N 4.52 0.37 1.34; H 4.53 1.29 1.79; H 4.49 -0.35 2.07; N 4.50 8.63 1.34; H 4.53 9.36 2.07; H 4.50 7.71 1.79; N 6.00 3.02 1.72; H 6.16 3.96 2.10; H 6.60 2.35 2.20; N 5.91 5.99 1.79; H 4.97 5.85 2.21; H 6.55 6.46 2.43; N -0.09 5.99 1.79; H -1.03 5.85 2.21; H 0.54 6.46 2.43; N 9.03 5.99 1.72; H 8.43 6.65 2.20; H 8.87 5.04 2.10; N 3.02 5.99 1.72; H 2.87 5.04 2.10; H 2.42 6.65 2.20; N 0.00 3.02 1.72; H 0.60 2.35 2.20; H 0.15 3.96 2.10; N 10.52 0.37 1.34; H 10.53 1.29 1.80; H 10.49 -0.35 2.07"}}, {"copies": 13, "per_nm²": 12.0, "each_further_copy_eV": {"rev-vdW-DF2": 0.87, "r²SCAN+rVV10": 0.79, "optB88-vdW": 0.88, "RPBE": 1.73, "range": "0.94 eV, 88% of their mean size (0.09 eV without RPBE)", "signs": "agree"}, "mean_of_all_copies_eV": {"rev-vdW-DF2": -0.62, "r²SCAN+rVV10": -0.69, "optB88-vdW": -0.65, "RPBE": 0.01}, "in_rev-vdW-DF2": {"copies_by_their_bonds": {"N to 1 Mo": 7, "N to 2 Mo": 6}, "bonds_to_the_slab_Å": {"N–Mo": "1.98 to 2.21"}, "to_the_nearest_other_copy_Å": "2.59 to 2.90", "mean_bader_charge_e": -0.44, "work_function_eV": 3.34, "largest_move_of_a_slab_atom_Å": 0.67, "the_last_copy_is_bonded": "N to 2 Mo", "the_last_copy's_wavenumbers_cm-1": "318 403 531 672 781 913 1500 3117 3363", "structure_Å": "N 6.52 4.57 1.25; H 7.46 4.50 1.66; H 5.83 4.48 2.01; N 9.15 6.05 1.71; H 9.30 5.13 2.15; H 8.34 6.47 2.17; N 9.01 2.98 1.79; H 9.96 3.11 2.20; H 8.50 2.28 2.33; N -1.60 8.53 1.29; H -1.52 9.21 2.06; H -1.75 7.58 1.69; N 5.63 2.06 1.45; H 6.36 2.11 2.17; H 4.70 2.36 1.84; N 4.07 -0.01 1.55; H 3.98 -0.95 1.97; H 3.87 0.71 2.24; N 3.03 2.97 1.83; H 2.37 2.34 2.28; H 2.87 3.90 2.24; N 0.18 5.97 1.79; H -0.60 5.99 2.45; H 1.12 5.86 2.21; N -0.09 2.99 1.72; H 0.05 3.94 2.08; H 0.55 2.37 2.21; N 3.60 8.77 2.21; H 4.46 9.30 2.39; H 2.97 9.02 2.99; N 10.59 0.43 1.31; H 10.62 1.38 1.69; H 10.67 -0.23 2.10; N 3.03 5.98 1.70; H 3.86 5.50 2.07; H 3.06 6.92 2.12; N 5.69 7.37 1.31; H 6.42 7.31 2.03; H 4.78 7.50 1.78"}}], "denser_layers": "With 14 copies DFT's relaxations left no such layer: two copies came within bonding distance (2 starts). So the last row is where the search ended, and a real layer may saturate before or after it.", "whether_the_methods_agree_on_further_copies": {"margin_eV": 0.05, "on_each_member's_sign": {"agree": 7, "disagree": 2}, "on_each_pair's_order": {"agree": 32, "disagree": 0, "too_close_to_tell": 4}}, "run_times": ["a search for a fragment's layers with the learned potential PET-MAD (150 atoms): 3,984 s on 16 vCPUs (AMD EPYC).", "anneals by molecular dynamics, and relaxations with a learned potential, and not DFT, 10 runs (111 to 150 atoms): 90 to 147 s each on one shared H100.", "relaxations with a learned potential, and not DFT, 10 runs (111 to 150 atoms): 1 to 3 s each on one shared H100.", "rev-vdW-DF2 relaxation of a slab in our DFT code, 37 runs (108 to 150 atoms): 56 to 396 s each on 16 vCPUs (AMD EPYC, Intel Xeon).", "rev-vdW-DF2 single point on a slab in our DFT code, with a search for lower electronic states, 11 runs (108 to 147 atoms): 31 to 1,487 s each on 16 vCPUs (AMD EPYC, Intel Xeon).", "r²SCAN+rVV10 single point on a slab in our DFT code, with a search for lower electronic states, 10 runs (108 to 147 atoms): 227 to 678 s each on 16 vCPUs (AMD EPYC, Intel Xeon).", "optB88-vdW single point on a slab in our DFT code, with a search for lower electronic states, 10 runs (108 to 147 atoms): 71 to 182 s each on 16 vCPUs (AMD EPYC, Intel Xeon).", "RPBE single point on a slab in our DFT code, with a search for lower electronic states, 10 runs (108 to 147 atoms): 49 to 245 s each on 16 vCPUs (AMD EPYC, Intel Xeon).", "rev-vdW-DF2 force constants of an adsorbate by finite differences in our DFT code, 9 runs (111 to 147 atoms): 345 to 766 s each on 16 vCPUs (AMD EPYC, Intel Xeon)."]}